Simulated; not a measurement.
{"step": "(MeCp)* + O* → cyclo[C(CH2)CHCHCHCH]* + OH*", "abbreviations": {"MeCp": "methylcyclopentadienyl, C6H7"}, "face": "Ir(211)", "about": "Part of a network of reactions for the thermal atomic layer deposition of Ir on itself. The slab was cut from the crystal at rev-vdW-DF2's lattice (a = 3.859 Å), and is 8.5 Å thick, with its lowest 50% of atoms held. It has (111) terraces three atoms wide, between (100) steps. In rev-vdW-DF2's tests of this slab with Cl, CO and an adatom, a finer k-mesh than the energies' moved an energy of adsorption by up to 0.008 eV (0.4%), a wider cell (where the site was the same) by 0.009 eV (0.5%), and more held layers by 0.02 eV (1.2%), where the percentages are of those energies' mean size.", "method": "Plane-wave PAW DFT in our DFT code. rev-vdW-DF2 made the structures and vibrations, from starts that learned potentials proposed, and r²SCAN+rVV10, optB88-vdW and RPBE are single points on those structures. optB88-vdW is close kin to rev-vdW-DF2, so their agreement shows little, and RPBE has no dispersion, so it binds large fragments too weakly. A star marks what is adsorbed. Each fragment is alone in its cell on a clean face, where a film that grows is crowded and rough. Energies are electronic, with no zero-point energy unless they say so. The slab is Ir72, with its lowest 36 atoms held, in a cell of 1.09 nm² by 25 Å, with a dipole correction. Its k-mesh is 2×2 shifted for structures and 3×3 shifted for energies, which are extrapolated from a Gaussian smearing of 0.2 eV. Each energy had a search for lower electronic states. rev-vdW-DF2's also tested for a magnet, and the other methods have spin only where it found one. Wavenumbers are with the slab held still, so by the reduced mass the stretch of a bond to one of its atoms is too low, by up to about half where that atom is much the lighter. Reactants and products are each at their lowest found, and apart, from runs that aren't among those timed here. Atoms count as bonded within 1.22 times the sum of their covalent radii plus 0.1 Å, and hollows of different stacking aren't told apart.", "search": "The learned potential PET-MAD began 18 scans and 40 guesses with the bonds half made, and refined the lowest, which it also tried at 24 other places. Another learned potential climbed from 32 copies of the lowest tops. DFT tried 3 of the lowest paths, and a lower one may exist. Moves between sites and conformers are taken to be faster than the step. One calculator jumped between all these structures, which is the likely cause of any warning on its trajectory's energy.", "known_errors": ["Against 15 barriers of small molecules on Ru, Rh, Ir and NiAl, derived from measurements (three are those of functionals that match molecular beams, one of them RPBE), the mean absolute error was 0.41 eV (46% of the mean size) in rev-vdW-DF2, 0.50 (55%) in r²SCAN+rVV10, 0.35 (39%) in optB88-vdW and 0.16 (18%) in RPBE. On average rev-vdW-DF2 put the 7 from the gas 0.56 eV (77%) too low, the 5 splittings on the surface 0.29 eV (31%) too low and the 3 recombinations 0.28 eV (22%) too high. In rev-vdW-DF2, 29 differences between them of over 0.2 eV (0.87 on average) were 58% off, and 86% had the right sign. So rev-vdW-DF2 missed our pass mark (0.2 eV and 25%, with differences under 50% off and 85% right in sign). RPBE met it. Trends between faces are barely tested. No measured case had a halogen, a precursor or a large ligand, or was on Mo or a silicide.", "A random 162 steps were searched again on PET-MAD alone, about three times as hard and from another seed. In rev-vdW-DF2 its top was over 0.1 eV lower (about 14% of a typical barrier) in 24, and that much higher in 11. Only 10 of the lower ones were converged saddles that lead to the products, and those were at most 0.5 eV lower.", "As a test of the program alone, VASP made r²SCAN+rVV10 single points on the same structures for 1099 steps of smaller fragments without spin. Its barriers differed from our DFT code's by a mean 0.004 eV (0.6% of their mean size), and by at most 0.03."], "outcome": "The top is a saddle that was converged on DFT's forces, with a negative curvature along its mode. DFT relaxations from its two sides gave the structures before and after it. Those could stop at 0.05 eV/Å, so either may be a shelf and no true minimum.", "top_above_the_reactants_eV": {"rev-vdW-DF2": 1.42, "r²SCAN+rVV10": 1.45, "optB88-vdW": 1.48, "RPBE": 1.72, "range": "0.30 eV, 20% of their mean size (0.06 eV without RPBE)"}, "reaction_energy_eV": {"rev-vdW-DF2": -0.21, "r²SCAN+rVV10": -0.33, "optB88-vdW": -0.17, "RPBE": -0.01, "range": "0.32 eV, 178% of their mean size (0.16 eV without RPBE)", "signs": "too near zero to tell"}, "rates": {"about": "By transition-state theory, at kT/h over the highest in free energy of the top and the two sides, with no tunnelling, diffusion or count of equivalent paths. Where two fragments meet, a constant is per site, and is to be multiplied by both coverages. The adsorbate's atoms vibrate harmonically on a rigid slab, with imaginary modes and those under 50 cm⁻¹ raised to that, which understates the entropy of what is loosely bound.", "°C": [200, 300, 400], "forward": {"rev-vdW-DF2_zero_point_change_to_the_top_eV": -0.16, "rev-vdW-DF2_prefactor_over_the_top_at_300_°C_per_s": "3.4e+12", "log10_rate_constant_per_s": {"rev-vdW-DF2": [-0.9, 1.4, 3.1], "r²SCAN+rVV10": [-1.3, 1.2, 2.9], "optB88-vdW": [-1.6, 0.9, 2.7], "RPBE": [-4.1, -1.2, 0.9], "range": [3.2, 2.6, 2.2], "range_without_RPBE": [0.7, 0.5, 0.4]}}, "backward": {"rev-vdW-DF2_zero_point_change_to_the_top_eV": -0.16, "rev-vdW-DF2_prefactor_over_the_top_at_300_°C_per_s": "3.7e+12", "log10_rate_constant_per_s": {"rev-vdW-DF2": [-3.0, -0.3, 1.7], "r²SCAN+rVV10": [-4.7, -1.6, 0.5], "optB88-vdW": [-3.3, -0.5, 1.5], "RPBE": [-4.1, -1.1, 0.9], "range": [1.7, 1.3, 1.2], "range_without_RPBE": [1.7, 1.3, 1.2]}}}, "in_rev-vdW-DF2": {"apart": {"(MeCp)*": "C to 1 Ir (×5)", "O*": "O to 2 Ir", "cyclo[C(CH2)CHCHCHCH]*": "C to 1 Ir (×5)", "OH*": "O to 2 Ir"}, "along_the_path": {"before": {"eV_against_the_top_on_the_structures_mesh": -1.2, "parting_C1–H3_Å": 1.09, "forming_H3–O14_Å": 2.31, "bonded": "C to 1 Ir (×5); O to 2 Ir"}, "top": {"eV_against_the_top_on_the_structures_mesh": 0.0, "parting_C1–H3_Å": 1.36, "forming_H3–O14_Å": 1.35, "bonded": "C to 1 Ir (×5); O to 2 Ir"}, "after": {"eV_against_the_top_on_the_structures_mesh": -1.49, "parting_C1–H3_Å": 2.63, "forming_H3–O14_Å": 0.98, "bonded": "C to 1 Ir (×5); O to 2 Ir"}}, "at_the_top": {"bonds_to_the_slab_Å": {"C5–Ir(s)": [2.23], "C6–Ir(s)": [2.13], "C8–Ir(s)": [2.21], "C10–Ir(s)": [2.21], "C12–Ir(s)": [2.13], "O14–Ir(s)": [2.0, 2.0]}, "own_bonds_Å": {"C1–H3": 1.36, "C1–C5": 1.47, "C5–C6": 1.49, "C6–C8": 1.44, "C8–C10": 1.48, "C5–C12": 1.49, "C10–C12": 1.44}, "bader_charge_e": -0.73, "bader_charges_e": {"C1": -0.2, "C5": -0.06, "C6": -0.1, "C8": -0.08, "C10": -0.08, "C12": -0.1, "O14": -0.87}, "work_function_eV": {"clean": 5.53, "with_it": 4.58}, "d_band_centre_of_the_bonded_atoms_when_clean_eV": -1.98, "largest_move_of_a_slab_atom_Å": 0.28, "wavenumbers_cm-1": "1648i 117 132 134 198 258 327 343 356 411 431 541 591 601 632 653 751 772 794 815 871 877 925 951 964 1002 1035 1152 1188 1225 1292 1311 1338 1352 1353 1406 2926 3022 3083 3084 3104 3115", "structure_Å": "C1 0.00 0.00 1.89; H2 0.50 -0.84 2.39; H3 -0.72 -0.88 1.16; H4 -0.93 0.32 2.39; C5 0.92 1.13 1.70; C6 2.39 1.05 1.94; H7 2.85 0.15 2.34; C8 2.90 2.39 2.11; H9 3.86 2.64 2.56; C10 1.76 3.32 2.11; H11 1.81 4.31 2.56; C12 0.55 2.55 1.94; H13 -0.43 2.82 2.34; O14 -1.58 -1.93 1.17; Ir(s) 0.61 0.74 -0.47; Ir(s) 3.16 1.64 0.05; Ir(s) 0.98 3.43 0.05; Ir(s) -3.23 -1.69 0.07; Ir(s) -1.01 -3.50 0.07"}}, "run_times": ["a search for a fragment's poses with the learned potential PET-MAD (85 atoms): 467 s on 16 vCPUs (AMD EPYC).", "a search for a step's saddles with the learned potential PET-MAD (86 atoms): 731 s on 16 vCPUs (AMD EPYC).", "rev-vdW-DF2 search for a saddle and its ends in our DFT code, with the learned potential PET-MAD choosing the steps, 2 runs (86 atoms): 726 to 748 s each on 16 vCPUs (AMD EPYC).", "rev-vdW-DF2 relaxation of a slab in our DFT code (72 atoms): 37 s on 16 vCPUs (AMD EPYC).", "rev-vdW-DF2 single point on a slab in our DFT code, with a search for lower electronic states, 3 runs (72 to 86 atoms): 23 to 778 s each on 16 vCPUs (AMD EPYC).", "r²SCAN+rVV10 single point on a slab in our DFT code, with a search for lower electronic states, 2 runs (72 to 86 atoms): 120 to 491 s each on 16 vCPUs (AMD EPYC, Intel Xeon).", "optB88-vdW single point on a slab in our DFT code, with a search for lower electronic states, 2 runs (72 to 86 atoms): 48 to 66 s each on 16 vCPUs (AMD EPYC).", "RPBE single point on a slab in our DFT code, with a search for lower electronic states, 2 runs (72 to 86 atoms): 37 to 174 s each on 16 vCPUs (AMD EPYC, Intel Xeon).", "searches for saddles and their ends with a learned potential, and not DFT (86 atoms): 22 s on one shared H100.", "rev-vdW-DF2 force constants of an adsorbate by finite differences in our DFT code, 3 runs (86 atoms): 508 to 746 s each on 16 vCPUs (AMD EPYC)."]}